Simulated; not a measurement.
{"formula": "KYFeCl6", "space_group": "C2", "property": "band gap", "method": {"name": "HSE06, without phonons or spin–orbit coupling", "program": "dft", "known_error": "In our tests on 44 magnetic insulators of 3d metals, HSE06 missed the measured gap, mostly an edge of absorption, by 0.7 eV on average, and was usually too wide."}, "notes": ["Excitations within a partly filled d shell can absorb light far below this gap.", "Coordinates of k are in the reciprocal axes of the conventional cell.", "The remaining notes are on the crystal's structure and ground state.", "The crystal's structure is within 0.1 Å of space group P312.", "r²SCAN+U+rVV10 can choose the wrong magnetic order, or give one to a crystal that really has none.", "With a U, an order of the d orbitals can distort a crystal far more than it really does."], "caution": "The crystal's structure or ground state is in some doubt; see the notes after the results.", "structure": {"cell": {"a": 6.684, "b": 11.458, "c": 6.653, "beta": 90.41}, "sites": [["K", "2a", 0, 0, 0], ["Y", "2b", 0, 0.3329, 0.5], ["Fe", "2b", 0, 0.669, 0.5], ["Cl", "4c", 0.1317, 0.5087, 0.72], ["Cl", "4c", 0.1742, 0.8113, 0.7206], ["Cl", "4c", 0.196, 0.1802, 0.7209]], "relaxed_in": "r²SCAN+U+rVV10 (U = 2.5 eV on Fe)", "starting_structure": "a calculated one from the Alexandria database"}, "values": {"band_gap_eV": 3.75, "gap_type": "direct", "valence_top_at": "zone-boundary point k = (0, 1, 0)", "conduction_bottom_at": "zone-boundary point k = (0, 1, 0)", "least_direct_gap_eV": 3.75, "sizes_of_the_largest_moments_within_atomic_spheres_μB": {"Fe": 3.63}}, "ground_state": {"method": "r²SCAN+U+rVV10", "program": "dft", "energy_above_hull_meV_per_atom": 27, "band_gap_eV": 3.1, "magnetic_order": "ferromagnetic", "kind_of_order_is_decided_in_this_method": false}, "notes_on_the_results": {"notes": ["Both edges belong to the minority spin.", "The remaining notes are on the crystal's structure and ground state.", "The crystal's relaxation began in space group P312 with 9 atoms in the primitive cell, and didn't keep that symmetry.", "The magnetic order is undecided, since the lowest states are too close to rank with confidence.", "The gap depends on the order: in r²SCAN+U+rVV10 and on the same k-points, another state, with opposed spins and no net moment, has a gap that is 0.10 eV wider."]}, "run_times": {"this_property": ["HSE06 single point with band energies (9 atoms, 3×3×3 k-mesh, bands at 5 k-points, spin-polarised): 48 s on 16 vCPUs (Intel Xeon)."]}}